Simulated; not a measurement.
{"formula": "CsTmCoS3", "space_group": "Cmcm", "property": "relaxed structure and formation energy", "method": {"name": "r²SCAN+rVV10", "program": "our DFT code", "known_error": "On compounds with a large volume per atom in our tests, it missed measured formation enthalpies by 0.06 eV per atom and volumes by 1.7% on average. Its competing phases and elements may have used any of our builds. Put on one zero, their energies agreed within 0.13 meV per atom in nine of ten, but about one magnetic run in fifty ended in another state."}, "notes": ["A learned potential took the relaxation's first steps, and DFT finished it. No distortion of lower symmetry was looked for, except any that an order of spins or orbitals brings, so the crystal may be unstable against one.", "The hull is built from a list of measured and predicted phases of these elements, in the same method. Most of those were relaxed by a learned potential and then loosely by DFT, which in a few left the potential's cell as it was.", "A label such as S1 counts that element's sites, in the structure's order.", "Our list of phases has no other structure of this formula, so none was compared.", "Tm is calculated as trivalent, with its 4f electrons held in the core, so their moment and levels are left out. Its PAW file is pslibrary's, regenerated with an added f projector that was set by agreement with VASP.", "Holding 4f in the core leaves false steps in formation energy from one lanthanide to the next. The energy above the hull mostly cancels these steps. A frozen 4f shell overstates the lanthanides' contraction. In our r²SCAN tests against measured cells, insulators' volumes were typically 2% too large with Pr or Nd and 1 to 2% too small with Dy to Tm, against 0.5% too large with Y, La or Lu. Tm's empty 4f level may really lie below the conduction band, and narrow the gap.", "Its gap is called direct or indirect in the zone of the magnetic cell, which is twice as large as the crystal's primitive cell and folds its bands.", "Without a U, the gap in r²SCAN+rVV10 of a compound with moments on an open d shell can be several times too narrow.", "r²SCAN+rVV10 can choose the wrong magnetic order, or give one to a crystal that really has none."], "values": {"formation_energy_eV_per_atom": -1.632, "energy_above_hull_meV_per_atom": 0, "band_gap_eV": 1.01, "gap_is_direct": true, "least_direct_gap_eV": 1.01, "density_g_per_cm3": 4.94, "volume_Å3_per_atom": 25.59, "magnetic_order_without_4f_moments": "antiferromagnetic", "kind_of_order_is_decided_in_this_method": true, "net_moment_without_4f_moments_μB_per_formula_unit": 0.0, "dimensions_of_bonding": 3, "is_polar": false, "nearest_neighbours_Å": {"Co–S": 2.27, "Tm–S": 2.68, "Cs–S": 3.49}, "neighbours": {"Cs": "8 S (2 at 3.49, 4 at 3.56 and 2 at 3.74 Å)", "Tm": "6 S (2 at 2.68 and 4 at 2.69 Å) [TmS₆ octahedron, angles 87 to 93°]", "Co": "4 S (2 at 2.27 and 2 at 2.34 Å) [CoS₄ tetrahedron, angles 107 to 117°]", "S1": "2 Co at 2.34 Å (113° apart), 2 Tm at 2.68 Å and 2 Cs at 3.49 Å", "S2": "1 Co at 2.27 Å, 2 Tm at 2.69 Å and 3 Cs (2 at 3.56 and 1 at 3.74 Å)"}, "shortest_distances_of_other_pairs_Å": {"Tm–Co": 3.28, "Cs–Cs": 3.9, "Tm–Tm": 3.9, "Co–Co": 3.9, "Cs–Co": 3.96}, "lowest_mixture_of_other_formulas": [{"formula": "CsTmS2", "space_group": "P6_3/mmc", "share_of_atoms": 0.667, "formation_energy_eV_per_atom": -2.178, "structure_is_from": "the Materials Project"}, {"formula": "CoS", "space_group": "F-43m", "share_of_atoms": 0.333, "formation_energy_eV_per_atom": -0.494, "structure_is_from": "our own calculations"}], "energy_above_that_mixture_meV_per_atom": -15}, "structure": {"cell": {"a": 3.904, "b": 15.266, "c": 10.306}, "sites": [["Cs", "4c", 0, 0.2615, 0.25], ["Tm", "4a", 0, 0, 0], ["Co", "4c", 0, 0.5359, 0.25], ["S", "4c", 0, 0.951, 0.25], ["S", "8f", 0, 0.3862, 0.562]], "relaxed_in": "r²SCAN+rVV10", "before_relaxation": {"source": "a calculated one from the Materials Project", "space_group": "Cmcm", "cell": {"a": 3.947, "b": 15.468, "c": 10.374}, "sites": [["Cs", "4c", 0, 0.262, 0.25], ["Tm", "4a", 0, 0, 0], ["Co", "4c", 0, 0.5363, 0.25], ["S", "4c", 0, 0.9517, 0.25], ["S", "8f", 0, 0.3883, 0.5621]]}}, "notes_on_the_results": {"notes": ["Through its 6 S, Tm shares edges with 2 Tm and 4 Co, and corners with 2 Tm (Tm–S–Tm 148°). Through its 4 S, Co shares edges with 4 Tm, and corners with 2 Co (Co–S–Co 113°). That count leaves out Cs.", "The formation energy is relative to bcc Cs, hcp Tm (taken without spin, though weak 5d moments would lower that metal by about 25 meV per atom in r²SCAN with 4f frozen), ferromagnetic fcc Co (lower in r²SCAN+rVV10 than its usual form) and orthorhombic S₈.", "The relaxed crystal is itself among the listed phases, one from the Materials Project, and the Materials Project or the COD lists a sample in its space group."]}, "run_times": {"relaxation_and_ground_state": ["The learned potential PET-OMat, first guess at the structure, which DFT may not use (12 atoms): 8 s on 4 vCPUs (Intel Xeon).", "Our DFT code, r²SCAN+rVV10 single point, 6 runs (12 atoms): from 14 s (81 k-points, light settings) to 27 s (81 k-points, spin-polarised, light settings) on 4 vCPUs (AMD EPYC), summing to 2.1 min.", "Our DFT code, r²SCAN+rVV10 single point, 10 runs (spin-polarised): from 13 s (12 atoms, 120 k-points) to 28 s (24 atoms, 60 k-points) on 16 vCPUs (AMD EPYC), summing to 2.9 min.", "Our DFT code, r²SCAN+rVV10 relaxation, 2 runs (spin-polarised, 5 steps): 15 s (12 atoms, 81 k-points) and 22 s (24 atoms, 16 k-points) on 16 vCPUs (AMD EPYC).", "Our DFT code, r²SCAN+rVV10 single point with band energies, 2 runs (24 atoms, 60 k-points, spin-polarised): 40 s (bands at 28 k-points) and 68 s (bands at 65 k-points) on 16 vCPUs (AMD EPYC).", "Together these used 94 vCPU-minutes."]}}